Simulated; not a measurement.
{"material": "Pnnm Pd₂B(010) on Pm-3m FeCo(110)", "family": "joints between two conductors", "design": {"substrate": "FeCo", "film": "Pd2B", "fit": 1}, "method": "One abrupt interface between two stoichiometric slabs in vacuum, at 0 K, with the film strained to the substrate. Indices are on the axes of each space group's standard setting. Each crystal was relaxed beforehand in r²SCAN+rVV10 in VASP. The learned potential PET-MAD ranked its faces and endings, and with D3 chose the arrangement, and but for magnetic metals and some other magnets set the film's thinning and inner displacements and each slab's far face, which DFT holds as they are. r²SCAN+rVV10 in our DFT code (PAW, 480 eV, dipole correction) relaxed up to 6 Å on each side of the interface, and the same atoms of each slab alone, for up to three pairs of endings. The values are those of the pair with the highest work of separation less the cost of its two cuts, which is the potential's less what the bare slabs gain in DFT.", "check_against_measurements": {"summary": "The works were compared with published values for 30 pairs. The 6 pairs of solid elements, whose values rest on estimated surface energies, were 0.27 J/m² off (root mean square), but the 24 of a metal on a carbide, nitride or boride, mostly measured as liquid drops and then raised by 28% (the median by which the solid metals' calculated surface energies exceed their liquids' measured surface tensions), were 1.3 J/m² too high on average, and their differences hardly beat predicting none (1.15 against 1.26 J/m²). The work functions of 41 faces, nearly all of elements, were 0.31 eV off, and 0.11 eV too low on average. Works between other compounds, and the distance, are unchecked. About a fifth of the library was added after this comparison: most of its magnets, ordered alloys and semimetals, every crystal of over 24 atoms, and those with Pr, Nd or a noble gas.", "properties": {"work of separation": {"bar": "missed, with an error in a change of 1.18 J/m², against a bar of 0.45 and 1.44 for predicting no change", "least_change_taken_as_resolved": "1.45 J/m²"}, "contact potential": {"bar": "missed, with an error in a change of 0.41 eV, against a bar of 0.30 and 0.82 for predicting no change", "least_change_taken_as_resolved": "0.45 eV"}}}, "warnings": ["Nothing tests how far the two crystals would react in time, or whether this interface could be grown. Other faces, endings or oxygen contents can give very different values."], "caution": "Some of these results are doubtful; see the notes after them.", "substrate": {"formula": "FeCo", "space_group": "Pm-3m", "lattice_lengths_A": [2.828, 2.828, 2.828], "face": "(110)", "cells_in_the_ending": 1, "outer_planes_before_relaxing": "FeCo, FeCo at 2.0 Å", "on_the_relaxed_bare_face": "each element's outermost atom lies at a depth of 0.0 Å for Fe and 0.1 Å for Co", "bare_work_function_eV": 5.02}, "film": {"formula": "Pd2B", "space_group": "Pnnm", "lattice_lengths_A": [4.702, 5.133, 3.137], "face": "(010)", "cells_in_the_ending": 1, "outer_planes_before_relaxing": "Pd, B at 0.8 Å, Pd at 1.6 Å, Pd at 2.6 Å", "on_the_relaxed_bare_face": "each element's outermost atom lies at a depth of 0.0 Å for Pd and 0.6 Å for B", "note": "The lattice lengths are the unstrained crystal's, and the bare levels the strained film's.", "bare_work_function_eV": 4.6}, "fit": "3 cells of Pd₂B(010) on 4 of FeCo(110), with [101] along [001], in 45.2 Å² and 93 atoms; the film is strained by +4.1% and −1.8% in the plane and −0.8% along its normal", "values": {"work_of_separation_J_per_m2": 3.15, "shortest_distance_across_A": 1.93, "contact_potential_eV": -0.42}, "standard_errors": {}, "definitions": {"work_of_separation_J_per_m2": "The energy to part the interface into two relaxed slabs, with the film still strained.", "shortest_distance_across_A": "The shortest distance between an atom of the substrate and one of the film.", "contact_potential_eV": "The film's work function less the substrate's, on the bare faces that join."}, "search": ["the learned potential PET-MAD, with D3's dispersion, relaxed 32 placings, and has a work of separation of 3.82 J/m² for this one", "FeCo ends, before relaxing and in one cell of its face, in FeCo, FeCo at 2.0 Å", "Pd₂B ends, before relaxing and in one cell of its face, in Pd, B at 0.8 Å, Pd at 1.6 Å, Pd at 2.6 Å", "the potential has no spin, and was given Cr in place of Fe and Ni in place of Co", "in the search, ferromagnetic FeCo kept its bulk's structure throughout"], "other_endings": [], "bonding": "shortest distance across 1.93 Å (B–Co, the film's atom first); contacts within 1.17 times their covalent radii and 0.7 Å of both atoms' shortest: B–Co 4.4 per nm² at 1.93–2.36 Å, B–Fe 13.3 per nm² at 2.05–2.15 Å, Pd–Fe 8.8 per nm² at 2.47–2.69 Å, Pd–Co 17.7 per nm² at 2.67–3.06 Å", "structure": {"cell_A": [[5.656, 0.0, 0.0], [0.0, 7.999, 0.0], [0.0, 0.0, 36.0]], "symbols": "Fe Co Fe Co Fe Co Fe Co Fe Co Fe Co Fe Co Fe Co Fe Co Fe Co Fe Co Fe Co Fe Co Fe Co Fe Co Fe Co Fe Co Fe Co Fe Co Fe Co Fe Co Fe Co Fe Co Fe Co Pd B Pd Pd B Pd Pd B Pd Pd B Pd Pd B Pd Pd B Pd Pd B Pd Pd B Pd Pd B Pd Pd B Pd Pd B Pd Pd B Pd Pd B Pd Pd B Pd Pd B Pd", "substrate_atoms": 48, "positions_from_the_learned_potential_A": [[0.0, 2.0, 6.5], [1.41, 0.0, 6.5], [0.0, 0.0, 8.5], [1.41, 2.0, 8.5], [0.0, 2.0, 10.5], [1.41, 0.0, 10.5], [0.0, 0.0, 12.5], [1.41, 2.0, 12.5], [0.0, 2.0, 14.5], [1.41, 0.0, 14.5], [0.0, 0.0, 16.5], [1.41, 2.0, 16.5], [0.0, 6.0, 6.5], [1.41, 4.0, 6.5], [0.0, 4.0, 8.5], [1.41, 6.0, 8.5], [0.0, 6.0, 10.5], [1.41, 4.0, 10.5], [0.0, 4.0, 12.5], [1.41, 6.0, 12.5], [0.0, 6.0, 14.5], [1.41, 4.0, 14.5], [0.0, 4.0, 16.5], [1.41, 6.0, 16.5], [2.83, 2.0, 6.5], [4.24, 0.0, 6.5], [2.83, 0.0, 8.5], [4.24, 2.0, 8.5], [2.83, 2.0, 10.5], [4.24, 0.0, 10.5], [2.83, 0.0, 12.5], [4.24, 2.0, 12.5], [2.83, 2.0, 14.5], [4.24, 0.0, 14.5], [2.83, 0.0, 16.5], [4.24, 2.0, 16.5], [2.83, 6.0, 6.5], [4.24, 4.0, 6.5], [2.83, 4.0, 8.5], [4.24, 6.0, 8.5], [2.83, 6.0, 10.5], [4.24, 4.0, 10.5], [2.83, 4.0, 12.5], [4.24, 6.0, 12.5], [2.83, 6.0, 14.5], [4.24, 4.0, 14.5], [2.83, 4.0, 16.5], [4.24, 6.0, 16.5], [4.47, 7.52, 29.5], [0.67, 0.21, 28.87], [2.55, 0.88, 28.09], [3.48, 6.22, 27.08], [3.49, 0.21, 26.33], [1.64, 7.52, 25.52], [4.47, 7.52, 24.58], [0.67, 0.21, 23.78], [2.53, 0.87, 23.03], [3.42, 6.28, 22.04], [3.4, 0.33, 21.13], [1.5, 7.5, 20.67], [5.59, 1.08, 19.07], [1.38, 7.79, 18.02], [2.88, 0.96, 18.86], [0.7, 2.19, 29.5], [2.56, 2.87, 28.87], [4.43, 3.55, 28.09], [5.37, 0.88, 27.08], [5.38, 2.88, 26.33], [3.53, 2.19, 25.52], [0.7, 2.19, 24.58], [2.56, 2.87, 23.78], [4.46, 3.57, 23.16], [5.33, 0.87, 22.04], [5.64, 2.69, 20.75], [3.56, 2.43, 20.9], [1.53, 3.38, 19.37], [1.39, 4.67, 17.86], [4.35, 3.56, 18.55], [2.58, 4.85, 29.5], [4.44, 5.54, 28.87], [0.66, 6.21, 28.09], [1.6, 3.55, 27.08], [1.61, 5.54, 26.33], [5.41, 4.85, 25.52], [2.58, 4.86, 24.58], [4.44, 5.54, 23.78], [0.65, 6.22, 23.02], [1.5, 3.57, 22.14], [1.62, 5.46, 21.11], [5.25, 4.84, 20.79], [2.86, 5.95, 18.82], [4.22, 7.58, 17.94], [0.05, 6.24, 18.65]], "relaxed_positions_A": [[0.0, 2.0, 6.5], [1.41, 0.0, 6.5], [0.0, 0.0, 8.5], [1.41, 2.0, 8.5], [0.0, 2.0, 10.5], [1.41, 0.0, 10.5], [0.0, 0.01, 12.49], [1.41, 2.01, 12.51], [0.0, 2.01, 14.54], [1.41, 0.01, 14.45], [0.0, 0.02, 16.43], [1.4, 2.0, 16.55], [0.0, 6.0, 6.5], [1.41, 4.0, 6.5], [0.0, 4.0, 8.5], [1.41, 6.0, 8.5], [0.0, 6.0, 10.5], [1.41, 4.0, 10.5], [-0.0, 3.99, 12.51], [1.41, 6.0, 12.49], [-0.02, 6.0, 14.46], [1.42, 4.0, 14.5], [0.02, 3.99, 16.49], [1.42, 6.05, 16.33], [2.83, 2.0, 6.5], [4.24, 0.0, 6.5], [2.83, 0.0, 8.5], [4.24, 2.0, 8.5], [2.83, 2.0, 10.5], [4.24, 0.0, 10.5], [2.83, 0.01, 12.49], [4.24, 2.0, 12.51], [2.82, 2.01, 14.55], [4.24, 0.01, 14.46], [2.82, -0.02, 16.41], [4.25, 1.99, 16.53], [2.83, 6.0, 6.5], [4.24, 4.0, 6.5], [2.83, 4.0, 8.5], [4.24, 6.0, 8.5], [2.83, 6.0, 10.5], [4.24, 4.0, 10.5], [2.83, 3.99, 12.51], [4.24, 6.0, 12.48], [2.85, 6.0, 14.47], [4.24, 4.0, 14.52], [2.81, 4.0, 16.58], [4.24, 6.0, 16.43], [4.48, 7.76, 29.51], [0.69, 0.44, 28.88], [2.56, 1.12, 28.1], [3.49, 6.45, 27.1], [3.5, 0.45, 26.34], [1.65, 7.76, 25.53], [4.48, 7.76, 24.6], [0.68, 0.44, 23.8], [2.55, 1.11, 23.04], [3.44, 6.5, 22.06], [3.45, 0.5, 21.2], [1.58, 7.73, 20.61], [5.61, 1.31, 18.98], [1.38, 7.99, 18.01], [2.87, 1.21, 18.73], [0.71, 2.42, 29.51], [2.57, 3.11, 28.88], [4.44, 3.78, 28.1], [5.38, 1.12, 27.1], [5.39, 3.11, 26.34], [3.54, 2.42, 25.53], [0.71, 2.43, 24.6], [2.57, 3.11, 23.8], [4.46, 3.79, 23.12], [5.4, 1.09, 22.02], [5.63, 2.93, 20.71], [3.58, 2.57, 20.86], [1.54, 3.58, 19.34], [1.36, 4.91, 17.89], [4.37, 3.83, 18.58], [2.6, 5.09, 29.51], [4.46, 5.78, 28.88], [0.67, 6.45, 28.1], [1.61, 3.79, 27.1], [1.62, 5.78, 26.34], [5.42, 5.09, 25.53], [2.59, 5.09, 24.6], [4.45, 5.78, 23.8], [0.67, 6.46, 23.04], [1.55, 3.78, 22.12], [1.61, 5.73, 21.22], [5.29, 5.07, 20.81], [2.85, 6.22, 18.71], [4.23, 7.85, 17.9], [0.04, 6.45, 18.61]], "largest_force_eV_per_A": 0.067}, "notes_on_the_results": {"warnings": ["The joined cell has rearranged, moving an atom of B in Pd₂B by 2.3 Å, and another search could end elsewhere.", "The crystals have begun to react or mix, and the values include that. These atoms have lost at least half of their shortest bonds to their own crystal, and are bonded to the other: 1 Pd of Pd₂B (from B to Fe)."]}, "run_times": ["structure search with the learned potential PET-MAD and D3 (93 atoms): 167 s on 16 vCPUs (AMD EPYC).", "r²SCAN+rVV10 relaxation of a slab in our DFT code, 3 runs (45 to 93 atoms): 46 to 2,998 s each on 16 vCPUs (AMD EPYC, Intel Xeon).", "r²SCAN+rVV10 single point of a slab in our DFT code, 3 runs (45 to 93 atoms): 37 to 671 s each on 16 vCPUs (AMD EPYC, Intel Xeon)."]}